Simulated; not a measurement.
{"formula": "Sc4In5Ga2", "space_group": "P2/m", "property": "Bader charges", "method": {"name": "r²SCAN, with Bader's analysis of the density", "program": "our DFT code", "known_error": "In our tests on over 100 crystals, our DFT code's and VASP's mean charges of an element differed by 0.01 e in the median, and by about 0.3 e at most, in perchlorates, where our DFT code's match a calculation with all the electrons."}, "notes": ["Sites are numbered by element in the order of the structure's list, and are given only where an element's atoms differ by 0.05 e or more.", "A Bader charge is not an oxidation state: in a salt it's usually smaller, and in an alloy it also counts how the atoms share the space.", "Our own script averages the atoms' charges, and gives any maximum of the density on a bond between two like atoms of a non-metal or metalloid to those atoms.", "Electrons between the atoms, as in an electride, count as an atom's unless the density has a maximum there."], "caution": "The crystal's structure or ground state is in some doubt; see the notes after the results.", "values": {"mean_charges_e": {"Sc": 1.37, "In": -0.67, "Ga": -1.06}, "charges_of_unlike_sites_e": {"In1": -0.64, "In2": -0.64, "In3": -0.71}, "mean_basin_volumes_Å3": {"Sc": 12.9, "In": 27.6, "Ga": 22.6}}, "structure": {"cell": {"a": 7.574, "b": 3.282, "c": 9.49, "beta": 95.07}, "sites": [["Sc", "2m", 0.2507, 0, 0.5608], ["Sc", "2m", 0.3236, 0, 0.13], ["In", "1b", 0, 0.5, 0], ["In", "2n", 0.0507, 0.5, 0.3169], ["In", "2n", 0.327, 0.5, 0.8446], ["Ga", "2n", 0.431, 0.5, 0.3708]], "relaxed_in": "r²SCAN", "starting_structure": "a calculated one from the Alexandria database"}, "ground_state": {"method": "r²SCAN", "program": "our DFT code", "energy_above_hull_meV_per_atom": 23, "magnetic_order": "antiferromagnetic"}, "notes_on_the_results": {"notes": ["The remaining notes are on the crystal's structure and ground state.", "DFT often gives a metal weak moments that the real one lacks, so this one's may not be real."]}, "run_times": {"this_property": ["Our DFT code, r²SCAN single point with Bader charges (22 atoms, 216 k-points, spin-polarised): 2.0 min on 16 vCPUs (AMD EPYC)."]}}